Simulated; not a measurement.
{"formula": "ZrMnC", "space_group": "P-62m", "property": "electric field gradients and quadrupole couplings", "method": {"name": "r²SCAN", "program": "dft", "known_error": "In our tests on 74 crystals, none a known magnet or with a U, 83 quadrupole couplings lay typically 10% from the measured ones, but small ones can be far off, and in four salts with nearly degenerate d orbitals Fe's Mössbauer splittings were mostly 1.6 to 3 times too large."}, "notes": ["The gradients are for atoms at rest. Vzz is the tensor's principal value of largest size. A coupling is the size of eQVzz/h, for the isotope's tabulated quadrupole moment Q (Stone, IAEA, INDC(NDS)-0833, 2021). A site's number counts its element's sites in the structure's order.", "The gradients are those of the magnetic state, whose order, uneven filling of the orbitals or slight distortion can give a site a gradient or an asymmetry that the structure's symmetry forbids. Where it makes a site's atoms differ, the largest is given. An NQR line leaves out the hyperfine field of that order, which would split it.", "The remaining notes are on the crystal's structure and ground state.", "r²SCAN can give a metal moments that are too large, or that the real one lacks, and can choose the wrong order."], "caution": "Some of these results are doubtful; see the notes after them.", "values": {"sites": {"Zr": {"Vzz_1e21_V_per_m2": -0.24, "asymmetry": 0.01, "isotope": "91Zr", "quadrupole_coupling_size_MHz": 1.04, "highest_NQR_line_MHz": 0.312}, "Mn": {"Vzz_1e21_V_per_m2": 0.84, "asymmetry": 0.62, "Vzz_axis": "along c", "isotope": "55Mn", "quadrupole_coupling_size_MHz": 6.69, "highest_NQR_line_MHz": 1.89}, "C1": {"Vzz_1e21_V_per_m2": 0.21, "asymmetry": 0.0}, "C2": {"Vzz_1e21_V_per_m2": -1.46, "asymmetry": 0.0}}}, "structure": {"cell": {"a": 6.2, "c": 3.317}, "sites": [["Zr", "3f", 0.4095, 0, 0], ["Mn", "3g", 0.7597, 0, 0.5], ["C", "1a", 0, 0, 0], ["C", "2d", "1/3", "2/3", 0.5]], "relaxed_in": "r²SCAN", "starting_structure": "a guess, made by putting other elements into a known structure and scaling its cell"}, "ground_state": {"method": "r²SCAN", "program": "dft", "energy_above_hull_meV_per_atom": 427, "magnetic_order": "ferromagnetic"}, "notes_on_the_results": {"notes": ["By Löwdin's projections, Mn's d orbitals hold 5.71 electrons, and dxy + dx²−y² − (dxz + dyz)/2 − dz² is +0.01, with z along the axis of Vzz. These counts move charge from anions to cations, so they compare only between sites with like neighbours, and to about 0.03 electron. A positive imbalance makes Vzz more positive, but uneven p orbitals, which aren't counted, often outweigh it.", "At Zr, C1 and C2, a coarser mesh of k-points may change the gradient by up to a quarter, or by 0.04 × 10²¹ V/m² where it is small."]}, "run_times": {"this_property": ["r²SCAN single point with electric field gradients, 2 runs (9 atoms, spin-polarised): 49 s (2,299 k-points) and 73 s (4,225 k-points) on 16 vCPUs (AMD EPYC).", "r²SCAN single point (9 atoms, 960 k-points, spin-polarised): 82 s on 4 vCPUs (AMD EPYC).", "Together these used 38 vCPU-minutes."]}}